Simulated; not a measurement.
{"material": "amorphous Sb₂₄Ge₆Se₇₀", "family": "infrared chalcogenide glasses", "design": {"base": "Se", "second": "Ge", "second_percent": 6, "third": "Sb", "third_percent": 24, "fourth": null, "fourth_percent": 0}, "nominal_atomic_percent": {"Ge": 6.0, "Sb": 24.0, "Se": 70.0}, "method": "One cell of this glass, which learned potentials quenched from the melt and DFT then relaxed. One cell's values scatter about the glass's. The melts were cooled under a load, which was chosen to bring six trial glasses near their measured densities. So fast a quench leaves more disorder than a real glass has, and the composition may really crystallise or unmix. VASP then calculated the cells in r²SCAN+rVV10 at one k-point, without spin. A cell counts as relaxed if no force is over 0.15 eV/Å. A learned potential proposes how the ions follow a strain or a field, and directions in which it slides are pinned. That can leave one cell's modulus a fifth too high. The moduli are Voigt's averages, an upper bound. Neighbours are counted within 0.4 Å of the sum of their covalent radii but not across four-membered rings, and their means are over the atoms. The mean bond length averages each kind of bond's median. The formation energy is from the elements' crystals and molecules, whose runs had their own cutoff and k-meshes, with no correction. The electrons' responses are plain r²SCAN's. The spectrum is of independent electrons on a finer mesh, with the empty bands raised by HSE06's shift. Tauc's line is fitted where α is 100,000 to 400,000 per cm. The index is at 1550 nm, from that spectrum alone. The index leaves out the defects' absorption, below the Tauc gap or under 0.25 eV in r²SCAN. A nearly gapless cell's index can be a fifth from the others'.", "check_against_measurements": {"summary": "Against measurements on chalcogenide films and glasses, this method's mean error, and its root-mean-square error in a change, were: density 3% low and 4% (32 cases, and 1 with no value); Young's modulus 14% low and 20% (32 cases); index 7% high and 11% (18 cases); dielectric constant κ 4% high and 24% (8 cases, and 2 with no value); Tauc gap 22% low and 29% (27 cases). Over amorphous materials of all sorts, they were 1% high and 2% for 50 bond lengths, and 1% high and 13% for 53 coordination numbers. Between like materials the Tauc gap did no better than predicting no change. There were too few cases to judge dielectric constant κ. No formation energy or thermal conductivity was compared.", "properties": {"density": {"bar": "met", "least_change_taken_as_resolved": "10%"}, "Young's modulus": {"bar": "missed, with an error in a change of 20%, against a bar of 13% and 44% for predicting no change", "least_change_taken_as_resolved": "22%"}, "refractive index": {"bar": "missed, with an error in a change of 11%, against a bar of 3.5% and 22% for predicting no change", "least_change_taken_as_resolved": "13%"}, "mean bond length": {"bar": "missed, with an error in a change of 2.7% among films, against a bar of 2% and 22% for predicting no change", "least_change_taken_as_resolved": "4%"}, "mean coordination number": {"bar": "missed, with an error in a change of 13% (15% among films), against a bar of 10% and 69% for predicting no change", "least_change_taken_as_resolved": "17%"}}, "failed": {"Tauc gap, between like materials": "an error in a change of 29%, against a bar of 9% and 24% for predicting no change"}}, "atoms_in_the_cell": {"Ge": 6, "Sb": 24, "Se": 70}, "density_g_per_cm3": 4.791, "youngs_modulus_gpa": 16.656, "mean_coordination": 2.48, "mean_bond_length_angstrom": 2.544, "formation_energy_ev_per_atom": -0.118, "refractive_index": 2.96, "tauc_gap_ev": 1.495, "bulk_modulus_gpa": 13.393, "shear_modulus_gpa": 6.442, "hse06_gap_between_levels_at_gamma_ev": 0.41, "failures": ["It gave no response to a field. Its gap in r²SCAN is under 0.25 eV, which is too narrow for a finite field."], "structure_from_the_learned_potential": {"cubic_cell_side_angstrom": 14.334, "positions_angstrom": {"Ge": [[1.432, 13.211, 11.957], [7.621, 10.597, 3.353], [4.468, 10.364, 4.935], [7.744, 8.053, 0.79], [13.969, 6.611, 2.667], [10.173, 10.786, 0.803]], "Sb": [[14.318, 7.954, 13.922], [9.767, 1.724, 6.625], [5.864, 9.867, 11.684], [5.31, 3.709, 10.016], [6.568, 2.293, 4.346], [13.01, 5.831, 10.924], [0.847, 9.082, 10.036], [8.264, 12.721, 11.209], [1.279, 3.311, 8.088], [0.144, 0.697, 5.826], [0.208, 2.226, 13.153], [12.086, 12.645, 3.065], [10.855, 2.588, 12.468], [12.758, 12.848, 10.294], [11.604, 4.429, 4.684], [1.706, 10.226, 6.719], [6.4, 6.096, 12.734], [3.389, 0.259, 0.632], [2.685, 4.893, 2.792], [2.541, 5.834, 11.371], [10.282, 1.817, 2.24], [9.297, 4.824, 9.867], [4.752, 13.587, 10.051], [12.379, 11.067, 6.36]], "Se": [[8.656, 0.772, 4.2], [6.822, 3.615, 12.167], [2.352, 8.583, 12.072], [6.229, 11.537, 9.441], [9.595, 7.89, 7.672], [10.434, 5.219, 12.233], [10.096, 4.363, 2.528], [2.448, 1.228, 6.921], [6.214, 9.423, 6.219], [0.249, 14.012, 13.868], [0.84, 6.317, 9.252], [14.121, 11.899, 4.476], [3.015, 1.605, 2.948], [9.562, 8.919, 13.82], [2.895, 8.621, 5.051], [4.879, 6.658, 2.968], [7.984, 10.913, 5.687], [11.326, 12.334, 13.704], [8.229, 8.761, 11.069], [12.303, 7.103, 1.086], [8.348, 8.388, 3.046], [10.627, 12.62, 5.228], [6.538, 5.616, 4.186], [5.8, 5.69, 6.432], [2.311, 10.844, 0.433], [1.106, 0.118, 10.064], [7.221, 1.85, 7.434], [9.361, 4.232, 6.123], [9.688, 13.941, 13.256], [8.602, 12.195, 1.897], [12.019, 1.515, 4.11], [11.15, 6.293, 8.599], [11.704, 10.114, 2.447], [3.725, 12.662, 12.385], [6.888, 11.646, 13.188], [0.026, 10.378, 0.948], [3.232, 3.922, 0.359], [7.816, 5.711, 0.551], [3.049, 3.112, 11.094], [5.636, 8.746, 0.017], [6.442, 14.065, 6.874], [3.056, 9.808, 8.86], [10.216, 2.487, 9.481], [11.312, 10.572, 10.094], [7.655, 7.779, 8.958], [13.796, 12.613, 7.92], [12.987, 2.201, 11.05], [13.341, 2.845, 6.933], [2.618, 12.506, 2.044], [5.12, 0.189, 4.916], [12.664, 8.263, 11.835], [11.316, 7.139, 4.811], [4.833, 6.26, 9.835], [12.442, 2.874, 0.261], [5.981, 0.101, 1.092], [0.693, 1.29, 3.267], [2.201, 4.9, 6.174], [10.083, 11.445, 8.295], [3.264, 12.155, 5.94], [5.356, 11.026, 2.854], [4.305, 3.879, 6.439], [3.962, 5.988, 13.882], [0.289, 5.254, 12.949], [0.069, 11.259, 11.684], [14.208, 4.315, 2.956], [1.811, 7.268, 1.942], [6.327, 2.337, 1.696], [9.928, 13.711, 8.857], [6.765, 0.508, 11.116], [13.583, 7.689, 4.768]]}}, "structure_relaxed_by_dft": {"cubic_cell_side_angstrom": 14.55, "positions_angstrom": {"Ge": [[1.56, 13.277, 12.075], [7.776, 10.705, 3.312], [4.592, 10.588, 5.013], [8.17, 8.123, 0.804], [14.362, 6.595, 2.786], [10.504, 10.862, 0.941]], "Sb": [[0.127, 7.847, 14.045], [9.395, 2.069, 7.195], [5.932, 10.074, 11.132], [5.406, 4.002, 10.005], [5.914, 2.622, 3.481], [13.232, 5.725, 11.111], [0.997, 8.954, 9.87], [8.873, 12.798, 11.612], [1.101, 3.158, 7.857], [14.029, 0.71, 5.674], [0.351, 1.886, 12.953], [12.27, 12.86, 3.204], [11.15, 2.579, 12.903], [12.992, 12.922, 10.52], [11.661, 4.827, 4.978], [1.776, 10.482, 6.674], [6.638, 6.349, 12.717], [3.22, 14.312, 0.922], [3.402, 4.954, 2.832], [2.57, 5.922, 11.516], [9.904, 2.773, 2.363], [9.561, 5.013, 9.729], [5.153, 14.035, 10.739], [12.48, 11.525, 6.579]], "Se": [[8.248, 1.811, 4.151], [6.999, 3.877, 12.114], [2.407, 8.628, 12.019], [6.435, 12.101, 9.556], [10.065, 8.075, 7.709], [10.809, 5.177, 12.29], [10.098, 5.281, 2.931], [1.823, 0.908, 6.7], [6.372, 9.692, 6.31], [0.297, 13.994, 13.968], [1.144, 6.249, 9.342], [14.32, 12.284, 4.692], [2.533, 1.342, 3.013], [9.971, 9.011, 14.111], [2.934, 8.91, 4.956], [5.267, 6.757, 3.228], [8.136, 11.142, 5.653], [11.89, 12.2, 14.074], [8.34, 9.036, 10.881], [12.77, 6.951, 1.107], [8.507, 8.455, 3.117], [10.821, 13.144, 5.366], [6.682, 5.814, 4.849], [5.452, 6.035, 6.848], [2.111, 10.825, 0.22], [1.435, 0.445, 10.54], [6.934, 1.462, 7.971], [9.211, 4.606, 6.799], [10.354, 13.93, 13.507], [8.7, 12.233, 1.713], [11.543, 2.194, 4.281], [11.625, 6.458, 8.76], [11.807, 10.31, 2.832], [3.814, 12.576, 12.508], [6.709, 11.067, 13.46], [14.437, 10.19, 0.767], [4.124, 4.185, 0.367], [7.878, 5.816, 0.413], [3.206, 3.373, 11.2], [6.078, 9.091, 0.02], [6.582, 14.401, 6.298], [3.178, 9.817, 8.736], [10.103, 2.502, 9.702], [11.665, 10.65, 10.201], [8.047, 7.845, 8.827], [13.92, 13.078, 8.09], [13.008, 1.984, 11.175], [13.196, 2.92, 7.075], [2.351, 12.175, 2.145], [4.854, 0.727, 4.991], [13.031, 8.18, 11.999], [11.857, 7.651, 5.092], [4.821, 6.526, 10.077], [12.915, 2.745, 0.191], [5.694, 13.926, 1.673], [0.218, 1.43, 3.115], [2.062, 4.672, 5.911], [10.225, 11.622, 8.574], [3.367, 12.404, 5.928], [5.451, 11.001, 2.854], [4.211, 4.034, 6.743], [4.15, 6.269, 13.892], [0.478, 5.084, 13.026], [0.29, 11.332, 11.53], [14.089, 4.495, 3.813], [2.013, 7.033, 1.999], [6.02, 1.632, 1.027], [10.069, 13.833, 9.412], [7.158, 0.034, 12.341], [14.109, 7.947, 4.788]]}}, "run_times": ["melt and quench on a learned NEP in LAMMPS, and an anneal on PET-MAD-S 1.6, 6 runs (100 atoms): 802 to 1,980 s each on 4 vCPUs (AMD EPYC, Intel Xeon).", "r²SCAN+rVV10 relaxation in VASP, 6 runs (100 atoms): 821 to 2,317 s each on 16 vCPUs (AMD EPYC).", "r²SCAN response to a field in VASP, with no result, 3 runs: 93 to 135 s each on 16 vCPUs (AMD EPYC).", "r²SCAN+rVV10 elastic constants in VASP, 6 runs (100 atoms): 783 to 1,768 s each on 16 vCPUs (AMD EPYC, Intel Xeon).", "HSE06 levels in VASP, 4 runs (100 atoms): 175 to 292 s each on 16 vCPUs (AMD EPYC, Intel Xeon).", "r²SCAN optical spectrum in VASP, 4 runs (100 atoms): 607 to 904 s each on 16 vCPUs (AMD EPYC).", "r²SCAN response to a field in VASP (100 atoms): 2,675 s on 16 vCPUs (Intel Xeon).", "r²SCAN+rVV10 force constants in VASP (100 atoms): 665 s on 16 vCPUs (AMD EPYC)."]}